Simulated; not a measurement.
{"formula": "Sr6IrAu", "space_group": "C2/m", "property": "relaxed structure and formation energy", "method": {"name": "r²SCAN+rVV10", "program": "our DFT code", "known_error": "On layered crystals in our tests, it missed measured formation enthalpies by 0.08 eV per atom and volumes by 1.9% on average. Its competing phases and elements may have used any of our builds. Put on one zero, their energies agreed within 0.13 meV per atom in nine of ten, but about one magnetic run in fifty ended in another state."}, "notes": ["A learned potential took the relaxation's first steps, and DFT finished it. No distortion of lower symmetry was looked for, except any that an order of spins or orbitals brings, so the crystal may be unstable against one.", "The values with spin–orbit coupling rest on a further run, with no atom moved. All the others leave it out. In our tests on six compounds, our DFT code and VASP differed by 0.01 eV per atom on average in the coupling's effect on the formation energy.", "The hull is built from a list of measured and predicted phases of these elements, in the same method. Most of those were relaxed by a learned potential and then loosely by DFT, which in a few left the potential's cell as it was.", "In our tests the cohesive energies of 22 transition metals missed by 0.4 eV per atom on average, and a compound carries its elements' errors in proportion.", "The states at the Fermi level are averaged over about 0.1 eV.", "A label such as Sr1 counts that element's sites, in the structure's order.", "The formation energy is relative to fcc Sr (ferromagnetic in r²SCAN+rVV10, unlike the real metal; the moments lower that metal by about 8 meV per Sr atom), fcc Ir and fcc Au.", "Our list of phases has no other structure of this formula, so none was compared."], "caution": "Some of these results are doubtful; see the notes after them.", "values": {"formation_energy_eV_per_atom": -0.278, "energy_above_hull_meV_per_atom": 29, "cohesive_energy_eV_per_atom": 3.16, "band_gap_eV": 0.0, "states_at_fermi_level_per_eV_per_atom": 0.67, "unenhanced_sommerfeld_coefficient_mJ_per_K2_per_mol_of_atoms": 1.57, "density_g_per_cm3": 4.42, "volume_Å3_per_atom": 42.98, "magnetic_order": "none", "formation_energy_with_spin_orbit_eV_per_atom": -0.259, "band_gap_with_spin_orbit_eV": 0.0, "states_at_fermi_level_with_spin_orbit_per_eV_per_atom": 0.67, "dimensions_of_bonding": 2, "is_polar": false, "nearest_neighbours_Å": {"Sr–Ir": 2.91, "Sr–Au": 3.1}, "neighbours": {"Sr1": "1 Ir at 2.91 Å and 1 Au at 3.10 Å (Ir–Sr–Au 178°)", "Sr2": "1 Ir at 2.93 Å and 1 Au at 3.10 Å (Ir–Sr–Au 95°)", "Ir": "6 Sr (2 at 2.91 and 4 at 2.93 Å) [octahedron]", "Au": "6 Sr at 3.10 Å [octahedron, angles 82 to 98°]"}, "lowest_mixture_of_other_formulas": [{"formula": "Sr6Ir", "space_group": "Pnma", "share_of_atoms": 0.613, "formation_energy_eV_per_atom": -0.128, "structure_is_from": "Alexandria"}, {"formula": "Sr3Au2", "space_group": "R-3", "share_of_atoms": 0.312, "formation_energy_eV_per_atom": -0.659, "structure_is_from": "the Materials Project"}, {"formula": "SrIr", "space_group": "P6_3/mmc", "share_of_atoms": 0.075, "formation_energy_eV_per_atom": -0.297, "structure_is_by_analogy": true}], "energy_above_that_mixture_meV_per_atom": 29}, "structure": {"cell": {"a": 7.482, "b": 12.894, "c": 7.465, "beta": 107.25}, "sites": [["Sr", "4i", 0.2471, 0, 0.7628], ["Sr", "8j", 0.2319, 0.1582, 0.2416], ["Ir", "2a", 0, 0, 0], ["Au", "2d", 0, 0.5, 0.5]], "relaxed_in": "r²SCAN+rVV10", "before_relaxation": {"source": "a calculated one from the Alexandria database", "space_group": "C2/m", "cell": {"a": 7.55, "b": 12.878, "c": 7.519, "beta": 107.26}, "sites": [["Sr", "4i", 0.2466, 0, 0.7626], ["Sr", "8j", 0.231, 0.1596, 0.2408], ["Ir", "2a", 0, 0, 0], ["Au", "2d", 0, 0.5, 0.5]]}}, "notes_on_the_results": {"notes": ["The strongest bonds, judged by their lengths, form layers, and the shortest contact between those is Sr–Sr at 4.39 Å.", "No moments survive from a start with parallel spins.", "The Sr–Sr contact of 4.39 Å isn't counted as a bond, but is at most 5% longer than the bonds in Sr metal, so the crystal's bonding may well be three-dimensional after all."]}, "run_times": {"relaxation_and_ground_state": ["The learned potential PET-MAD, first guess at the structure, which DFT may not use (8 atoms): 11 s on 4 vCPUs (AMD EPYC).", "Our DFT code, r²SCAN+rVV10 single point, 2 runs (8 atoms): 15 s (96 k-points, light settings) and 64 s (3×3×3 k-mesh, spin-polarised) on 4 vCPUs (AMD EPYC).", "Our DFT code, r²SCAN+rVV10 single point (8 atoms, 96 k-points, spin-polarised, light settings): 15 s on 16 vCPUs (AMD EPYC).", "Our DFT code, r²SCAN+rVV10 relaxation, 2 runs (8 atoms, 5 steps): 13 s (5×5×5 k-mesh) and 27 s (288 k-points) on 16 vCPUs (AMD EPYC).", "Our DFT code, r²SCAN+rVV10 single point with band energies (8 atoms, 135 k-points, bands at 211 k-points): 12 s on 16 vCPUs (AMD EPYC).", "Our DFT code, r²SCAN+rVV10 single point with density of states (8 atoms, 63 k-points, 504-point k-mesh for the density of states): 12 s on 16 vCPUs (AMD EPYC).", "Our DFT code, r²SCAN+rVV10+SOC single point with density of states (8 atoms, 63 k-points, 504-point k-mesh for the density of states): 41 s on 16 vCPUs (AMD EPYC).", "Together these used 38 vCPU-minutes."]}}